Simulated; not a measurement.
{"material": "amorphous Sc₀.₆Zr₀.₄O₁.₇ on Si", "family": "amorphous insulators on silicon, germanium and other cubic channels", "design": {"channel": "Si", "host": "Sc", "guest": "Zr", "share": 0.4, "nitrogen": 0}, "what": "one periodic stack of partly crystallised Sc₀.₆Zr₀.₄O₁.₇ and Si(001), with two interfaces", "formula": "Sc26Zr17O89Si88", "method": "A stack is periodic, with two abrupt interfaces on Si(001), and has no native oxide, interlayer, hydrogen or fixed charge. The insulator has just enough extra anions to take the electrons of the faces' cut bonds. The insulator was melted and quenched between the faces by the learned potential PET-MAD, with every mass set to 25 u, under restraints that keep the channel whole, its back bonds free of anions, the anions apart and the film unpolarised. Then r²SCAN relaxed it for up to about eight steps at one k-point, with the channel's inner planes held, and lined up the two sides by the potentials at their atoms. The insulator's edges are medians over 6 cells of the glass alone, which PET-MAD quenched and r²SCAN relaxed. They are from PBE0 with 1/ε∞ of exact exchange, in one snapshot of PET-MAD's zero-point and 300 K vibrations. The channel's edges are HSE06's at r²SCAN's lattice, with the valence edge raised as spin–orbit coupling raises r²SCAN's. The code is our DFT code, but for the channel's lattice and spin–orbit shift and the glass's ε∞, which are VASP's.", "check_against_measurements": {"summary": "This method failed its check, against internal photoemission from one group on 12 channels and photoemission from seven groups on silicon. Between channels, a change in the insulator's conduction edge over the channel's valence edge was 0.68 eV off (root mean square), where 0.5 was allowed and predicting no change gives 0.70. A change of insulator was 0.69 eV off for electrons, against 0.64, and 0.87 for holes, against 0.92. Without silica, both were about twice as far off as predicting no change. Against internal photoemission, the conduction edges of insulators other than silica lay 0.5 eV too low on silicon, on average, and 0.5 eV too high on germanium. Barriers for holes were 0.7 eV too high on average, and Al₂O₃'s and HfO₂'s on silicon 0.9 to 2.3 eV too high. Nine of the alloy channels weren't compared, SiGe among them. The channel's gap, which the barrier for electrons subtracts, is unchecked, as are the density, the permittivity and the bonds.", "properties": {}}, "caveats": ["The potential feels no long-range field, and it sets where the ions near the interface end up, and so the interface's dipole. Melting eight pairs again in r²SCAN moved their mean barriers by up to 0.7 eV, and the standard errors leave that out.", "A stack has a gap if r²SCAN gives it over 0.3 eV at its one k-point. The others are averaged in, and the mean is unsound if they are the majority.", "By our own rule, a cell is partly crystallised if its cations' strongest Bragg peak is over half a perfect crystal's. Glassy ones have 0.15 to 0.4 of it, and some lie between.", "The hybrid's gaps of these glasses can miss those of real films by about 2 eV either way. Silica's is 9.9 eV against a measured 8.9 (Afanas'ev and Stesmans, 2000)."], "against_photoemission": "This very pair wasn't compared. In the check's Sc₂O₃ on Si, the insulator's conduction edge over the channel's valence edge is 0.33 eV below one group's measured value, and the barrier for holes is 0.51 eV above what follows from that group's gap of the insulator. This design may miss by another amount.", "this_stack": {"electron_barrier_ev": 1.251, "hole_barrier_ev": 3.268, "r2scan_gap_at_one_k_point_ev": 1.201}, "mean_of_all_stacks": {"electron_barrier_ev": 1.324, "hole_barrier_ev": 3.195, "percent_with_a_gap": 100.0}, "partly_crystallised": true, "strongest_bragg_peak_of_the_cations": 0.69, "mean_atom_of_the_channel_faces": {"bonds_to_insulator_anions": 2.0, "bonds_to_insulator_cations": 0.0, "bonds_along_the_face": 0.0, "share_with_under_four_bonds": 0.0}, "largest_force_left_ev_angstrom": 0.023, "quench_ps": 13.8, "structure_from_learned_potential": {"lattice_angstrom": [[10.88, 0.0, 0.0], [0.0, 10.88, 0.0], [0.0, 0.0, 31.551]], "sites_fractional": [["Si", 0.9808, 0.9793, 0.4338], ["Si", 0.2681, 0.2817, 0.4345], ["Si", 0.0293, 0.5322, 0.4326], ["Si", 0.2391, 0.7379, 0.4409], ["Si", 0.5198, 0.0267, 0.4333], ["Si", 0.7315, 0.2322, 0.4362], ["Si", 0.4845, 0.4828, 0.4309], ["Si", 0.7676, 0.7734, 0.4243], ["Si", 0.1303, 0.386, 0.3891], ["Si", 0.375, 0.1337, 0.3913], ["Si", 0.1294, 0.8739, 0.3926], ["Si", 0.3756, 0.6321, 0.3918], ["Si", 0.628, 0.3725, 0.3898], ["Si", 0.8778, 0.1294, 0.3916], ["Si", 0.6227, 0.886, 0.3864], ["Si", 0.8853, 0.63, 0.3872], ["Si", 0.0035, 0.2537, 0.3473], ["Si", 0.251, 0.003, 0.348], ["Si", 0.0071, 0.7557, 0.3447], ["Si", 0.2552, 0.5064, 0.3454], ["Si", 0.5008, 0.2518, 0.3454], ["Si", 0.7548, 0.0069, 0.345], ["Si", 0.5003, 0.7518, 0.346], ["Si", 0.7523, 0.5016, 0.3466], ["Si", 0.125, 0.125, 0.3017], ["Si", 0.375, 0.375, 0.3017], ["Si", 0.125, 0.625, 0.3017], ["Si", 0.375, 0.875, 0.3017], ["Si", 0.625, 0.125, 0.3017], ["Si", 0.875, 0.375, 0.3017], ["Si", 0.625, 0.625, 0.3017], ["Si", 0.875, 0.875, 0.3017], ["Si", 0.0, 0.0, 0.2586], ["Si", 0.25, 0.25, 0.2586], ["Si", 0.0, 0.5, 0.2586], ["Si", 0.25, 0.75, 0.2586], ["Si", 0.5, 0.0, 0.2586], ["Si", 0.75, 0.25, 0.2586], ["Si", 0.5, 0.5, 0.2586], ["Si", 0.75, 0.75, 0.2586], ["Si", 0.125, 0.375, 0.2155], ["Si", 0.375, 0.125, 0.2155], ["Si", 0.125, 0.875, 0.2155], ["Si", 0.375, 0.625, 0.2155], ["Si", 0.625, 0.375, 0.2155], ["Si", 0.875, 0.125, 0.2155], ["Si", 0.625, 0.875, 0.2155], ["Si", 0.875, 0.625, 0.2155], ["Si", 0.0, 0.25, 0.1724], ["Si", 0.25, 0.0, 0.1724], ["Si", 0.0, 0.75, 0.1724], ["Si", 0.25, 0.5, 0.1724], ["Si", 0.5, 0.25, 0.1724], ["Si", 0.75, 0.0, 0.1724], ["Si", 0.5, 0.75, 0.1724], ["Si", 0.75, 0.5, 0.1724], ["Si", 0.125, 0.125, 0.1293], ["Si", 0.375, 0.375, 0.1293], ["Si", 0.125, 0.625, 0.1293], ["Si", 0.375, 0.875, 0.1293], ["Si", 0.625, 0.125, 0.1293], ["Si", 0.875, 0.375, 0.1293], ["Si", 0.625, 0.625, 0.1293], ["Si", 0.875, 0.875, 0.1293], ["Si", 0.9995, 0.9965, 0.0862], ["Si", 0.2569, 0.2471, 0.0855], ["Si", 0.0051, 0.4927, 0.0862], ["Si", 0.2533, 0.7501, 0.0858], ["Si", 0.5011, 0.9977, 0.0845], ["Si", 0.7543, 0.2488, 0.0859], ["Si", 0.4973, 0.5012, 0.0854], ["Si", 0.7525, 0.7516, 0.0857], ["Si", 0.1372, 0.3739, 0.042], ["Si", 0.3742, 0.1188, 0.0399], ["Si", 0.125, 0.8716, 0.0435], ["Si", 0.3772, 0.6297, 0.0404], ["Si", 0.6264, 0.3746, 0.0442], ["Si", 0.8823, 0.1249, 0.0421], ["Si", 0.6308, 0.8768, 0.0404], ["Si", 0.8834, 0.6236, 0.0454], ["Si", 0.035, 0.2252, 0.001], ["Si", 0.2284, 0.0057, 0.9974], ["Si", 0.0251, 0.7236, 0.0004], ["Si", 0.2366, 0.5213, 0.997], ["Si", 0.5232, 0.2313, 0.0011], ["Si", 0.7373, 0.0249, 0.9981], ["Si", 0.5248, 0.7334, 0.997], ["Si", 0.7348, 0.5236, 0.0053], ["O", 0.8215, 0.7239, 0.5419], ["O", 0.402, 0.0937, 0.8078], ["O", 0.2058, 0.8428, 0.7902], ["Zr", 0.8551, 0.3955, 0.8159], ["O", 0.9128, 0.5614, 0.7964], ["Zr", 0.6055, 0.1557, 0.8127], ["O", 0.0225, 0.012, 0.7799], ["O", 0.5252, 0.5228, 0.8956], ["Zr", 0.8605, 0.1383, 0.5879], ["O", 0.2375, 0.3057, 0.7839], ["Zr", 0.9129, 0.1309, 0.7491], ["O", 0.5263, 0.0041, 0.6857], ["O", 0.9823, 0.366, 0.8656], ["O", 0.9603, 0.2781, 0.6268], ["O", 0.2097, 0.5584, 0.7251], ["O", 0.5312, 0.5284, 0.4773], ["O", 0.9517, 0.756, 0.6354], ["Zr", 0.8734, 0.375, 0.9171], ["O", 0.6978, 0.7378, 0.6149], ["Sc", 0.1252, 0.1289, 0.5173], ["Zr", 0.3926, 0.8939, 0.5289], ["Zr", 0.6187, 0.4008, 0.7377], ["Sc", 0.6189, 0.1349, 0.912], ["Sc", 0.1304, 0.2888, 0.8374], ["O", 0.7865, 0.0194, 0.7204], ["O", 0.2125, 0.271, 0.606], ["O", 0.4657, 0.4957, 0.7176], ["O", 0.7735, 0.9983, 0.5525], ["Sc", 0.3391, 0.1244, 0.8675], ["Sc", 0.6113, 0.4022, 0.59], ["O", 0.7755, 0.2862, 0.4804], ["O", 0.2556, 0.2938, 0.7015], ["O", 0.7026, 0.7251, 0.4674], ["O", 0.2546, 0.5373, 0.6404], ["O", 0.268, 0.5107, 0.556], ["Zr", 0.3413, 0.1913, 0.7505], ["O", 0.9536, 0.782, 0.9605], ["O", 0.1296, 0.1166, 0.9847], ["O", 0.6012, 0.9778, 0.7849], ["O", 0.4724, 0.253, 0.6459], ["O", 0.5227, 0.235, 0.8643], ["Sc", 0.6683, 0.6077, 0.9143], ["O", 0.9986, 0.313, 0.7853], ["O", 0.9736, 0.5087, 0.714], ["O", 0.4633, 0.7952, 0.7548], ["O", 0.7744, 0.996, 0.949], ["O", 0.4901, 0.0075, 0.599], ["Zr", 0.8763, 0.6212, 0.5933], ["Sc", 0.6325, 0.1561, 0.66], ["O", 0.3045, 0.467, 0.9554], ["O", 0.2959, 0.7885, 0.486], ["Zr", 0.8855, 0.3925, 0.6696], ["O", 0.9613, 0.4673, 0.4709], ["O", 0.2876, 0.0505, 0.5443], ["Zr", 0.1397, 0.9062, 0.7352], ["O", 0.7401, 0.7835, 0.7001], ["O", 0.3579, 0.7991, 0.5886], ["O", 0.2101, 0.2415, 0.4796], ["Sc", 0.8852, 0.3865, 0.5185], ["O", 0.2832, 0.3108, 0.8763], ["O", 0.6324, 0.626, 0.9878], ["Zr", 0.0947, 0.6368, 0.6818], ["Sc", 0.3874, 0.8973, 0.8057], ["O", 0.8642, 0.8808, 0.4482], ["Sc", 0.4013, 0.4382, 0.5211], ["O", 0.7667, 0.5052, 0.6317], ["O", 0.2341, 0.7878, 0.6905], ["O", 0.1432, 0.1198, 0.8526], ["O", 0.4993, 0.7673, 0.9483], ["O", 0.6797, 0.0407, 0.8596], ["O", 0.013, 0.5234, 0.6374], ["Sc", 0.3701, 0.6739, 0.7194], ["O", 0.2696, 0.054, 0.6391], ["O", 0.9776, 0.295, 0.9608], ["O", 0.5245, 0.2378, 0.753], ["Sc", 0.3802, 0.9084, 0.6451], ["Zr", 0.8911, 0.9132, 0.6665], ["Sc", 0.8722, 0.6852, 0.8427], ["Sc", 0.6444, 0.6246, 0.5199], ["O", 0.4656, 0.9775, 0.4775], ["O", 0.275, 0.9257, 0.9584], ["O", 0.4618, 0.3059, 0.5592], ["O", 0.977, 0.8392, 0.8641], ["O", 0.3753, 0.3846, 0.451], ["O", 0.5128, 0.5101, 0.6343], ["Zr", 0.4142, 0.3906, 0.9106], ["Sc", 0.0999, 0.1552, 0.6522], ["O", 0.6784, 0.4207, 0.7949], ["O", 0.5063, 0.5568, 0.5558], ["O", 0.9955, 0.7675, 0.7198], ["O", 0.7493, 0.0101, 0.6363], ["O", 0.0256, 0.0154, 0.6968], ["O", 0.9838, 0.5012, 0.5599], ["Sc", 0.3722, 0.4069, 0.6681], ["O", 0.6297, 0.1292, 0.9867], ["O", 0.1334, 0.6319, 0.4498], ["O", 0.7837, 0.2028, 0.7919], ["O", 0.1259, 0.6194, 0.9842], ["Sc", 0.3746, 0.6153, 0.5966], ["O", 0.8054, 0.526, 0.8743], ["Zr", 0.6111, 0.8993, 0.7265], ["O", 0.9987, 0.2561, 0.7061], ["Sc", 0.1097, 0.945, 0.8359], ["O", 0.4836, 0.7445, 0.6718], ["O", 0.6316, 0.1217, 0.4453], ["O", 0.7227, 0.5481, 0.7149], ["Sc", 0.1318, 0.4415, 0.5939], ["O", 0.276, 0.0301, 0.7339], ["O", 0.7739, 0.7622, 0.7964], ["Sc", 0.3949, 0.8797, 0.9109], ["Zr", 0.638, 0.6364, 0.6626], ["O", 0.4544, 0.0472, 0.9118], ["O", 0.7272, 0.2972, 0.6952], ["O", 0.4969, 0.2804, 0.9531], ["Sc", 0.6604, 0.8698, 0.8362], ["O", 0.4943, 0.8274, 0.8517], ["O", 0.7796, 0.4928, 0.957], ["O", 0.7096, 0.242, 0.606], ["O", 0.7535, 0.2607, 0.9023], ["Sc", 0.1191, 0.3851, 0.7385], ["Sc", 0.8482, 0.6642, 0.7445], ["Sc", 0.7704, 0.8647, 0.5095], ["O", 0.7468, 0.766, 0.8878], ["O", 0.9703, 0.2159, 0.5416], ["Sc", 0.6487, 0.9078, 0.5913], ["O", 0.5828, 0.8271, 0.5355], ["Sc", 0.8747, 0.8732, 0.9164], ["Zr", 0.3668, 0.1649, 0.5959], ["O", 0.9838, 0.0349, 0.6192], ["O", 0.2822, 0.9338, 0.8623], ["O", 0.7368, 0.4804, 0.547], ["O", 0.0395, 0.0192, 0.4788]]}, "structure_after_r2scan": {"lattice_angstrom": [[10.88, 0.0, 0.0], [0.0, 10.88, 0.0], [0.0, 0.0, 31.551]], "sites_fractional": [["Si", 0.9745, 0.9732, 0.4319], ["Si", 0.2635, 0.2776, 0.4328], ["Si", 0.0259, 0.5264, 0.4315], ["Si", 0.233, 0.7327, 0.4386], ["Si", 0.5171, 0.0236, 0.4326], ["Si", 0.7265, 0.2289, 0.4348], ["Si", 0.4793, 0.4786, 0.4306], ["Si", 0.7628, 0.7662, 0.423], ["Si", 0.127, 0.3823, 0.3881], ["Si", 0.3723, 0.1301, 0.391], ["Si", 0.1256, 0.8707, 0.3918], ["Si", 0.3732, 0.6291, 0.3915], ["Si", 0.624, 0.3705, 0.3897], ["Si", 0.8741, 0.1269, 0.3913], ["Si", 0.6193, 0.882, 0.3864], ["Si", 0.8818, 0.6248, 0.3868], ["Si", 0.0007, 0.2507, 0.3466], ["Si", 0.2488, 0.0003, 0.3473], ["Si", 0.0038, 0.752, 0.3443], ["Si", 0.2531, 0.5039, 0.3449], ["Si", 0.4983, 0.2495, 0.3451], ["Si", 0.7519, 0.0039, 0.3448], ["Si", 0.4979, 0.7494, 0.3455], ["Si", 0.7494, 0.4985, 0.346], ["Si", 0.125, 0.125, 0.3017], ["Si", 0.375, 0.375, 0.3017], ["Si", 0.125, 0.625, 0.3017], ["Si", 0.375, 0.875, 0.3017], ["Si", 0.625, 0.125, 0.3017], ["Si", 0.875, 0.375, 0.3017], ["Si", 0.625, 0.625, 0.3017], ["Si", 0.875, 0.875, 0.3017], ["Si", 0.0, 0.0, 0.2586], ["Si", 0.25, 0.25, 0.2586], ["Si", 0.0, 0.5, 0.2586], ["Si", 0.25, 0.75, 0.2586], ["Si", 0.5, 0.0, 0.2586], ["Si", 0.75, 0.25, 0.2586], ["Si", 0.5, 0.5, 0.2586], ["Si", 0.75, 0.75, 0.2586], ["Si", 0.125, 0.375, 0.2155], ["Si", 0.375, 0.125, 0.2155], ["Si", 0.125, 0.875, 0.2155], ["Si", 0.375, 0.625, 0.2155], ["Si", 0.625, 0.375, 0.2155], ["Si", 0.875, 0.125, 0.2155], ["Si", 0.625, 0.875, 0.2155], ["Si", 0.875, 0.625, 0.2155], ["Si", 0.0, 0.25, 0.1724], ["Si", 0.25, 0.0, 0.1724], ["Si", 0.0, 0.75, 0.1724], ["Si", 0.25, 0.5, 0.1724], ["Si", 0.5, 0.25, 0.1724], ["Si", 0.75, 0.0, 0.1724], ["Si", 0.5, 0.75, 0.1724], ["Si", 0.75, 0.5, 0.1724], ["Si", 0.125, 0.125, 0.1293], ["Si", 0.375, 0.375, 0.1293], ["Si", 0.125, 0.625, 0.1293], ["Si", 0.375, 0.875, 0.1293], ["Si", 0.625, 0.125, 0.1293], ["Si", 0.875, 0.375, 0.1293], ["Si", 0.625, 0.625, 0.1293], ["Si", 0.875, 0.875, 0.1293], ["Si", 0.9983, 0.9965, 0.0859], ["Si", 0.2543, 0.2483, 0.0847], ["Si", 0.0036, 0.4929, 0.0861], ["Si", 0.2511, 0.751, 0.0854], ["Si", 0.4999, 0.9991, 0.0842], ["Si", 0.753, 0.2487, 0.0859], ["Si", 0.4955, 0.5021, 0.0857], ["Si", 0.7508, 0.7522, 0.0852], ["Si", 0.1302, 0.3717, 0.0406], ["Si", 0.3717, 0.1184, 0.0388], ["Si", 0.1204, 0.8703, 0.0423], ["Si", 0.3737, 0.628, 0.04], ["Si", 0.6211, 0.3723, 0.0445], ["Si", 0.8783, 0.1234, 0.0416], ["Si", 0.6277, 0.8779, 0.0393], ["Si", 0.8787, 0.6205, 0.0449], ["Si", 0.0268, 0.2224, 0.9991], ["Si", 0.2237, 0.0058, 0.9968], ["Si", 0.0194, 0.7196, 0.0001], ["Si", 0.2317, 0.519, 0.997], ["Si", 0.5212, 0.2302, 0.0], ["Si", 0.7346, 0.0252, 0.9966], ["Si", 0.5208, 0.7328, 0.9971], ["Si", 0.7282, 0.5191, 0.0056], ["O", 0.8115, 0.7182, 0.5431], ["O", 0.3839, 0.0901, 0.8082], ["O", 0.1921, 0.8286, 0.7911], ["Zr", 0.8247, 0.363, 0.8194], ["O", 0.8637, 0.5357, 0.7963], ["Zr", 0.5832, 0.1579, 0.8107], ["O", 0.008, 0.9949, 0.7802], ["O", 0.5103, 0.5196, 0.8951], ["Zr", 0.8518, 0.1246, 0.5871], ["O", 0.2139, 0.2932, 0.7831], ["Zr", 0.8984, 0.1135, 0.7497], ["O", 0.5154, 0.9762, 0.6812], ["O", 0.976, 0.3812, 0.8647], ["O", 0.9517, 0.2611, 0.6269], ["O", 0.1795, 0.5395, 0.7254], ["O", 0.5246, 0.5225, 0.4776], ["O", 0.9306, 0.7397, 0.6364], ["Zr", 0.8635, 0.3749, 0.9147], ["O", 0.6728, 0.7197, 0.6127], ["Sc", 0.1159, 0.1228, 0.5147], ["Zr", 0.3847, 0.8875, 0.5267], ["Zr", 0.5908, 0.3808, 0.7353], ["Sc", 0.6053, 0.1394, 0.9085], ["Sc", 0.1133, 0.2813, 0.8383], ["O", 0.7745, 0.9992, 0.7187], ["O", 0.2118, 0.2678, 0.6095], ["O", 0.4329, 0.4681, 0.7157], ["O", 0.7648, 0.9883, 0.551], ["Sc", 0.3212, 0.1169, 0.868], ["Sc", 0.6011, 0.3901, 0.5885], ["O", 0.7683, 0.2851, 0.4792], ["O", 0.2277, 0.2706, 0.7002], ["O", 0.7011, 0.7158, 0.4667], ["O", 0.2402, 0.5249, 0.6409], ["O", 0.2605, 0.4989, 0.557], ["Zr", 0.3178, 0.1748, 0.7499], ["O", 0.9456, 0.77, 0.9591], ["O", 0.1254, 0.1165, 0.9829], ["O", 0.5759, 0.9696, 0.7837], ["O", 0.4577, 0.2286, 0.645], ["O", 0.5027, 0.2355, 0.8645], ["Sc", 0.6502, 0.6071, 0.9161], ["O", 0.9733, 0.2928, 0.7875], ["O", 0.942, 0.4949, 0.7137], ["O", 0.4446, 0.779, 0.7491], ["O", 0.7754, 0.993, 0.9479], ["O", 0.4786, 0.9943, 0.5951], ["Zr", 0.86, 0.6041, 0.5921], ["Sc", 0.6173, 0.1388, 0.6581], ["O", 0.2945, 0.4642, 0.9543], ["O", 0.2896, 0.7843, 0.4838], ["Zr", 0.8679, 0.3734, 0.6685], ["O", 0.9615, 0.4594, 0.4704], ["O", 0.2758, 0.0449, 0.5423], ["Zr", 0.1207, 0.8862, 0.7361], ["O", 0.7135, 0.7626, 0.6986], ["O", 0.3467, 0.7887, 0.5852], ["O", 0.202, 0.2364, 0.4776], ["Sc", 0.8799, 0.3796, 0.5171], ["O", 0.2664, 0.3031, 0.876], ["O", 0.6297, 0.626, 0.988], ["Zr", 0.066, 0.6226, 0.6828], ["Sc", 0.3737, 0.8894, 0.8035], ["O", 0.8589, 0.8742, 0.4464], ["Sc", 0.3923, 0.4316, 0.5208], ["O", 0.7495, 0.4918, 0.6329], ["O", 0.2072, 0.7672, 0.6912], ["O", 0.1257, 0.1102, 0.8528], ["O", 0.4958, 0.7622, 0.9473], ["O", 0.6576, 0.0421, 0.8573], ["O", 0.996, 0.5054, 0.6376], ["Sc", 0.3449, 0.6509, 0.7156], ["O", 0.256, 0.0383, 0.6365], ["O", 0.9608, 0.2823, 0.9578], ["O", 0.5006, 0.2136, 0.7472], ["Sc", 0.3684, 0.8935, 0.6412], ["Zr", 0.8776, 0.9019, 0.6662], ["Sc", 0.8489, 0.6706, 0.8419], ["Sc", 0.6334, 0.6209, 0.5201], ["O", 0.4606, 0.9749, 0.4769], ["O", 0.2696, 0.927, 0.9571], ["O", 0.4518, 0.2949, 0.5584], ["O", 0.9616, 0.8247, 0.8623], ["O", 0.3696, 0.3805, 0.4501], ["O", 0.4979, 0.4822, 0.6335], ["Zr", 0.4007, 0.3857, 0.9092], ["Sc", 0.0917, 0.1411, 0.6533], ["O", 0.6408, 0.367, 0.7955], ["O", 0.4976, 0.5467, 0.5564], ["O", 0.9707, 0.7534, 0.7211], ["O", 0.7378, 0.9953, 0.6343], ["O", 0.0152, 0.0015, 0.6967], ["O", 0.976, 0.4932, 0.5596], ["Sc", 0.3477, 0.3798, 0.6638], ["O", 0.63, 0.1322, 0.9832], ["O", 0.1285, 0.627, 0.449], ["O", 0.7678, 0.175, 0.7905], ["O", 0.1229, 0.6186, 0.9838], ["Sc", 0.3674, 0.6061, 0.599], ["O", 0.7852, 0.5266, 0.8772], ["Zr", 0.5968, 0.8856, 0.7271], ["O", 0.9769, 0.2425, 0.7069], ["Sc", 0.0964, 0.9327, 0.8364], ["O", 0.4462, 0.7083, 0.663], ["O", 0.6284, 0.1178, 0.4455], ["O", 0.6868, 0.5333, 0.7171], ["Sc", 0.1236, 0.433, 0.5944], ["O", 0.2613, 0.0095, 0.7351], ["O", 0.7512, 0.754, 0.7952], ["Sc", 0.3868, 0.8744, 0.9103], ["Zr", 0.617, 0.6196, 0.661], ["O", 0.4488, 0.0425, 0.91], ["O", 0.7051, 0.2824, 0.6936], ["O", 0.4915, 0.2807, 0.9518], ["Sc", 0.6456, 0.8676, 0.8356], ["O", 0.4797, 0.8202, 0.8495], ["O", 0.7632, 0.4782, 0.9571], ["O", 0.7002, 0.2289, 0.6054], ["O", 0.755, 0.2704, 0.8821], ["Sc", 0.0945, 0.3693, 0.7394], ["Sc", 0.8189, 0.6452, 0.7447], ["Sc", 0.7665, 0.856, 0.5078], ["O", 0.7302, 0.7632, 0.8867], ["O", 0.9621, 0.2071, 0.5415], ["Sc", 0.6386, 0.8933, 0.5891], ["O", 0.5749, 0.816, 0.5332], ["Sc", 0.8651, 0.8619, 0.9157], ["Zr", 0.3562, 0.1516, 0.5932], ["O", 0.9723, 0.02, 0.6195], ["O", 0.2712, 0.9272, 0.8618], ["O", 0.7321, 0.4775, 0.5483], ["O", 0.0302, 0.011, 0.4776]]}, "definitions": "The barrier for holes is the channel's valence edge less the insulator's, and that for electrons is the insulator's conduction edge less the channel's. By our own rule, the glass's valence edge passes over one filled level for every 20 anions, which in oxides usually puts it 0.2 to 0.7 eV under the highest, and with nitrogen can put it further. Its conduction edge passes over up to as many empty levels that are spread over fewer than ten atoms.", "run_times": ["r²SCAN and HSE06 on the channel's crystal in our DFT code (8 atoms): 26 s on 16 vCPUs (Intel Xeon).", "melt, quench and vibrations of the glass with PET-MAD, 6 runs (108 atoms): 1,836 to 2,384 s each on 4 vCPUs (AMD EPYC).", "r²SCAN relaxation of the glass in our DFT code, 6 runs (108 atoms): 117 to 609 s each on 16 vCPUs (AMD EPYC, Intel Xeon).", "levels of the glass in our DFT code, once with HSE06 and twice with dielectric-dependent PBE0, 6 runs (108 atoms): 247 to 283 s each on 16 vCPUs (AMD EPYC).", "melt and quench of the insulator on the channel with PET-MAD, 10 runs (220 atoms): 997 to 1,579 s each on 16 vCPUs (AMD EPYC).", "r²SCAN relaxation of the stack in our DFT code, 10 runs (220 atoms): 108 to 362 s each on 16 vCPUs (AMD EPYC, Intel Xeon)."]}